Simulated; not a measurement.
{"formula": "InO", "space_group": "I4/mmm", "property": "phonon spectrum", "method": {"name": "harmonic phonons by finite displacements in r²SCAN", "program": "The DFT code for the forces and phonopy 4.13 for the interpolation, with our own scripts for the force constants and sums", "known_error": "In our tests of r²SCAN on insulators without moments, the highest optical frequency at Γ, without any longitudinal shift, was typically 1.3% from the measured one (91 crystals) and the entropy at 298 K 1.2% (62), with nine in ten within about 6 and 4%, but one soft polar mode was 30% too low."}, "notes": ["The force constants are from frozen waves at 14 distinct wavevectors, on a superlattice that is at least 19 Å across.", "The LO–TO splitting is from Born charges and ε∞ found by perturbation theory with r²SCAN.", "The sums over the modes are given whether or not the crystal survives to each temperature, and leave out anharmonicity and thermal expansion.", "An instability between the calculated wavevectors could be missed, as could a weak one to a uniform strain.", "The Debye temperature is that of a Debye spectrum with the same mean frequency, and can lie far from the usual one, which rests on the sound waves.", "The dispersion's lines are in the reciprocal axes of the conventional cell, and run from Γ up to the wave that doubles the primitive cell. A point with * is interpolated, which is least sure for the lowest branches, and can make a real mode imaginary. At ζ = 0 the longitudinal modes have their shift for that direction.", "Wavevectors q are in the reciprocal axes of the conventional cell.", "The remaining notes are on the crystal's structure and ground state.", "The gap of an oxide of Zn, Cd, In or tetravalent Sn in r²SCAN is often half the real one."], "values": {"has_imaginary_modes": false, "highest_frequency_cm-1": 590, "optical_frequencies_at_gamma_cm-1": [136, 136, 241, 299, 355, 362, 362, 529, 529], "frequencies_at_zone_boundary_cm-1": {"q = (0, 0, 1)": [46, 46, 134, 134, 153, 188, 302, 360, 360, 488, 525, 525], "q = (1/2, 0, 1/2)": [63, 109, 114, 136, 188, 219, 322, 366, 461, 463, 489, 528], "q = (1/2, 1/2, 0)": [84, 111, 122, 206, 211, 223, 275, 275, 304, 320, 570, 590]}, "dispersion_cm-1": {"(ζ, 0, 0)": {"ζ = 0": [0, 0, 0, 136, 136, 241, 299, 355, 362, 523, 529, 529], "ζ = 1/4*": [42, 71, 84, 131, 165, 236, 309, 348, 393, 512, 519, 522], "ζ = 1/2*": [79, 108, 114, 119, 193, 220, 329, 358, 463, 463, 492, 527], "ζ = 3/4*": [82, 83, 128, 129, 184, 185, 310, 395, 431, 433, 508, 532], "ζ = 1": [46, 46, 134, 134, 153, 188, 302, 360, 360, 488, 525, 525]}, "(ζ, ζ, 0)": {"ζ = 0": [0, 0, 0, 136, 136, 241, 299, 355, 362, 523, 529, 529], "ζ = 1/8*": [15, 30, 82, 137, 151, 239, 299, 352, 353, 507, 535, 536], "ζ = 1/4*": [40, 62, 138, 143, 182, 233, 301, 327, 341, 443, 552, 561], "ζ = 3/8*": [68, 92, 132, 183, 210, 225, 293, 303, 328, 342, 565, 582], "ζ = 1/2": [84, 111, 122, 206, 211, 223, 275, 275, 304, 320, 570, 590]}, "(0, 0, ζ)": {"ζ = 0": [0, 0, 0, 136, 136, 241, 299, 362, 362, 470, 529, 529], "ζ = 1/4*": [18, 18, 47, 136, 136, 236, 299, 364, 364, 473, 528, 528], "ζ = 1/2*": [32, 32, 92, 135, 135, 222, 301, 367, 367, 480, 527, 527], "ζ = 3/4*": [43, 43, 131, 134, 134, 203, 302, 363, 363, 486, 526, 526], "ζ = 1": [46, 46, 134, 134, 153, 188, 302, 360, 360, 488, 525, 525]}}, "density_of_states": {"bin_width_cm-1": 40, "percent_of_modes": [1, 8, 11, 11, 9, 10, 0, 9, 9, 7, 4, 4, 5, 9, 4]}, "mean_frequency_cm-1": 281, "mean_frequency_by_element_cm-1": {"In": 152, "O": 409}, "debye_temperature_of_the_mean_frequency_K": 538, "widest_gap_cm-1": 34, "branch_groups": [{"branches": 6, "range_cm-1": [0, 241], "kinetic_energy_percent": {"In": 95}}, {"branches": 6, "range_cm-1": [275, 590], "kinetic_energy_percent": {"O": 95}}], "zero_point_energy_meV_per_atom": 52.2, "vibrational_free_energy_meV_per_atom": {"50 K": 52, "100 K": 49, "200 K": 36, "298 K": 14, "600 K": -91, "1000 K": -288}, "vibrational_entropy_J_per_K_mol_atoms": {"50 K": 2.5, "100 K": 7.6, "200 K": 17.3, "298 K": 25.0, "600 K": 40.8, "1000 K": 53.2}, "isochoric_heat_capacity_J_per_K_mol_atoms": {"50 K": 4.8, "100 K": 10.4, "200 K": 17.6, "298 K": 20.8, "600 K": 23.8, "1000 K": 24.5}, "isochoric_specific_heat_at_298_K_J_per_g_K": 0.318, "mean_on_site_force_constant_N_per_m": {"In": 202, "O": 171}, "rms_displacement_along_one_axis_at_298_K_Å": {"In": 0.087, "O": 0.095}, "rms_displacement_along_one_axis_at_0_K_Å": {"In": 0.036, "O": 0.056}, "rms_displacement_by_axis_at_298_K_Å": {"In": {"c": 0.079, "perpendicular to c": 0.092}, "O": {"c": 0.106, "perpendicular to c": 0.089}}}, "structure": {"cell": {"a": 3.914, "c": 9.507}, "sites": [["In", "4e", 0, 0, 0.1458], ["O", "4d", 0, 0.5, 0.25]], "relaxed_in": "r²SCAN", "starting_structure": "a calculated one from the Alexandria database"}, "ground_state": {"method": "r²SCAN", "program": "dft", "energy_above_hull_meV_per_atom": 0, "magnetic_order": "none"}, "notes_on_the_results": {"notes": ["The optical frequencies at Γ are without the shift of the longitudinal modes, which takes none above the highest.", "The zone's boundary is listed only where a wave doubles the cell. The softest mode there has 89% of its kinetic energy on In and 11% on O, and moves the atoms mostly perpendicular to c."]}, "run_times": {"this_property": ["r²SCAN single point, 21 runs: from 6 s (4 atoms, 288 k-points) to 24 s (12 atoms, 96 k-points) on 4 vCPUs (AMD EPYC), summing to 5.9 min.", "r²SCAN single point, 25 runs (24 atoms, 48 k-points): 13 to 20 s each on 16 vCPUs (AMD EPYC), summing to 6.7 min.", "r²SCAN DFPT permittivity and Born charges with their ground state (4 atoms, 288 k-points, further k-points of its own for the field's response): 25 s on 4 vCPUs (AMD EPYC).", "phonopy, phonon spectrum and thermal properties from given force constants (4 atoms): 6 s on 4 vCPUs (AMD EPYC).", "phonopy, phonon density of states from given force constants (4 atoms): 5 s on 4 vCPUs (AMD EPYC).", "phonopy, phonon dispersion from given force constants (4 atoms): 4 s on 4 vCPUs (AMD EPYC).", "Together these used 2.2 vCPU-hours."]}}